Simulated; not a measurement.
{"formula": "BaCoS2", "space_group": "P-1", "property": "surface energy and band edges", "of": {"face": "(0 0 1)", "termination": "BaCoS2, with BaCoS2 at 2.36 Å beneath it as cut", "pattern": "2 of 2 that end so"}, "method": {"name": "r²SCAN on a slab", "program": "dft", "known_error": "Magnets with a gap are untested, and on ten faces of other crystals ionisation energies were on average 0.8 eV too low in r²SCAN and 0.4 eV off in HSE06, and up to 1.7 and 1.1 too low."}, "notes": ["The slab was started in the crystal's magnetic order, and no other was tried at the face.", "The moments are sizes, for each element's outermost atoms, however deep those lie. Each is within a sphere whose radius is about 0.4 of its atom's shortest bond, so a change in that bond at the face changes the value by that alone.", "The cut breaks 10.2 Ba–S (3.21 Å) and 5.1 Co–S (2.52 Å) bonds per nm², for the two new faces together.", "The slab's atoms weren't shaken in DFT, so any distortion that orders the orbitals at the face may have been missed. In our tests with a U on six faces whose ions have a choice of orbitals, shaking lowered two surface energies, by 12 and 23%.", "The slab is bare and stoichiometric. A learned potential (PET-OMat) chose its cut and starting positions, from which r²SCAN relaxed it, with its middle held. A reconstruction may have been missed.", "The remaining notes are on the crystal's structure and ground state.", "r²SCAN's large moments can open a gap in a chalcogenide or pnictide of Fe, Co or Ni that is really a metal, as FeSe is, though a real gap may also be over twice as wide.", "r²SCAN can choose the wrong magnetic order, or give one to a crystal that really has none."], "values": {"surface_energy_J_per_m2": 0.55, "ionisation_energy_eV": 4.14, "electron_affinity_eV": 3.74, "gap_at_face_eV": 0.4, "tensile_surface_stress_averaged_over_directions_N_per_m": 1.3, "outer_atoms_move_out_from_slab_middle_A": {"Co": -0.05, "S": {"least": -0.12, "greatest": 0.26}, "Ba": -0.18}, "moment_within_spheres_of_topmost_atoms_μB": {"Co": 2.29}, "their_moment_within_spheres_in_the_crystal_μB": {"Co": 2.21}}, "structure": {"cell": {"a": 4.377, "b": 8.952, "c": 9.434, "alpha": 90.14, "beta": 90.11, "gamma": 90.05}, "sites": [["Ba", "2i", 0.2487, 0.2008, 0.3778], ["Ba", "2i", 0.251, 0.1933, 0.8728], ["Co", "2i", 0.2525, 0.5902, 0.368], ["Co", "2i", 0.2529, 0.5902, 0.8808], ["S", "2i", 0.2483, 0.8451, 0.8723], ["S", "2i", 0.2494, 0.8458, 0.377], ["S", "2i", 0.2495, 0.5158, 0.6251], ["S", "2i", 0.2495, 0.5193, 0.1245]], "relaxed_in": "r²SCAN", "starting_structure": "a measured one from the Crystallography Open Database", "slab": {"atoms": 96, "thickness_A": 28.3, "surface_cell": {"a": 8.75, "b": 8.95, "gamma": 90.0}}}, "ground_state": {"method": "r²SCAN", "program": "dft", "energy_above_hull_meV_per_atom": 53, "magnetic_order": "antiferromagnetic"}, "notes_on_the_results": {"notes": ["A calculation of the band edges in HSE06 failed.", "Another cut of this face gives 0.58 J/m².", "The remaining notes are on the crystal's structure and ground state.", "The crystal's structure is within 0.1 Å of space group P2_1/m.", "The crystal's relaxation began in space group Cmme with 8 atoms in the primitive cell, and didn't keep that symmetry."]}, "run_times": {"this_property": ["The learned potential PET-OMat, first guess at the structure, which DFT may not use (32 atoms): 13 s on 4 vCPUs (AMD EPYC).", "The learned potential PET-OMat, screening and relaxations of candidate slabs, 5 runs: from 10 s (at most 96 atoms) to 4.3 min (at most 96 atoms, 12 faces) on 16 vCPUs, summing to 13 min.", "r²SCAN relaxation in a fixed cell, 7 runs (spin-polarised, cell with vacuum): from 2.2 min (64 atoms, 9 k-points, 5 steps) to 4.8 min (64 atoms, 9 k-points, 15 steps) on 16 vCPUs (AMD EPYC), summing to 27 min.", "r²SCAN relaxation in a fixed cell (192 atoms, 3 k-points, spin-polarised, cell with vacuum, 9 steps): 10 min on 32 vCPUs (AMD EPYC).", "r²SCAN single point, 13 runs (spin-polarised): from 42 s (64 atoms, 4 k-points, cell with vacuum) to 7.7 min (128 atoms, 8 k-points, cell with vacuum) on 16 vCPUs (AMD EPYC), summing to 35 min.", "r²SCAN single point (192 atoms, 8 k-points, spin-polarised, cell with vacuum): 17 min on 32 vCPUs (AMD EPYC).", "r²SCAN single point with band energies, 5 runs (spin-polarised): from 18 s (32 atoms, 12 k-points, bands at 1 k-point) to 9.0 min (96 atoms, 16 k-points, bands at 20 k-points, cell with vacuum) on 16 vCPUs (AMD EPYC), summing to 24 min.", "r²SCAN single point with band energies (192 atoms, 8 k-points, bands at 11 k-points, spin-polarised, cell with vacuum): 37 min on 32 vCPUs (AMD EPYC).", "HSE06 single point with band energies (32 atoms, 12 k-points, bands at 3 k-points, spin-polarised): 2.8 min on 32 vCPUs (AMD EPYC).", "HSE06 single point, with its SCF unconverged, 3 runs (64 atoms, 4 k-points, spin-polarised, cell with vacuum): 12 to 15 min each on 32 vCPUs (AMD EPYC), summing to 39 min.", "HSE06 single point, unfinished, 3 runs (64 atoms, 4 k-points, spin-polarised, cell with vacuum): 5.0 h each on 32 vCPUs (AMD EPYC), summing to 15 h.", "Together these used 563 vCPU-hours.", "These runs were for 4 cuts of its faces together."]}}